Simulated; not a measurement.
{"formula": "K2CeSc2S6", "space_group": "C2/m", "property": "band gap", "method": {"name": "HSE06, without phonons or spin–orbit coupling, but for the values that name the coupling", "program": "dft", "known_error": "In our three tests on gaps that end in an empty f level, HSE06 without spin–orbit coupling lay 0 to 1.1 eV above the measured optical gap."}, "notes": ["Coordinates of k are in the reciprocal axes of the conventional cell.", "The remaining notes are on the crystal's structure and ground state.", "r²SCAN leaves the 4f electron of trivalent Ce at the Fermi level, which can make an insulator a metal. A partly filled 4f shell has several states in r²SCAN, and a calculation can end in one that is up to 0.1 eV per atom above the lowest."], "caution": "The crystal's structure or ground state is in some doubt; see the notes after the results.", "values": {"band_gap_eV": 2.44, "gap_type": "indirect", "valence_top_at": "Γ", "conduction_bottom_at": "zone-boundary point k = (0.5, 0.5, −0.5)", "least_direct_gap_eV": 2.58, "least_direct_gap_at": "Γ", "band_gap_with_spin_orbit_eV": 2.37}, "structure": {"cell": {"a": 6.645, "b": 11.596, "c": 7.7, "beta": 106.63}, "sites": [["K", "4g", 0, 0.1652, 0], ["Ce", "2c", 0, 0, 0.5], ["Sc", "4h", 0, 0.3333, 0.5], ["S", "4i", 0.2818, 0, 0.3061], ["S", "8j", 0.2356, 0.1733, 0.693]], "relaxed_in": "r²SCAN+rVV10", "starting_structure": "a calculated one from the Alexandria database"}, "ground_state": {"method": "r²SCAN+rVV10", "program": "dft", "energy_above_hull_meV_per_atom": 33, "band_gap_eV": 1.4, "magnetic_order": "none"}, "notes_on_the_results": {"notes": ["The gap with spin–orbit coupling is HSE06's, less the 0.07 eV that the coupling takes from the gap in r²SCAN on this structure.", "The remaining notes are on the crystal's structure and ground state.", "Its Ce comes out tetravalent, with no moment, which is doubtful in a compound without N, O, F or Cl: in our tests Ce was trivalent in all 30 such compounds that had a gap and a measured structure, though most of their formulas ask for that. So the real crystal, if it exists, may have moments on Ce, and then a narrower gap or none, whatever the method's usual error."]}, "run_times": {"this_property": ["HSE06 single point (11 atoms, 4×4×4 k-mesh): 60 s on 16 vCPUs (AMD EPYC).", "r²SCAN single point, 2 runs (11 atoms): 10 s (40 k-points) and 33 s (180 k-points) on 4 vCPUs (Intel Xeon).", "r²SCAN single point with band energies (11 atoms, 40 k-points, bands at 93 k-points): 18 s on 16 vCPUs (Intel Xeon).", "r²SCAN single point with band energies (11 atoms, 40 k-points, bands at 49 k-points): 27 s on 4 vCPUs (Intel Xeon).", "r²SCAN+SOC single point with band energies (11 atoms, 40 k-points, with a search for the band edges over many further k-points): 13 s on 16 vCPUs (AMD EPYC).", "Together these used 29 vCPU-minutes.", "Of these, the runs added for a study of the band edges with spin–orbit coupling (methods run: r²SCAN, r²SCAN+SOC) used 13 vCPU-minutes.", "A calculation may also rest on runs that weren't added for it."]}}